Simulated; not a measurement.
{"formula": "KCa2PuBr8", "space_group": "P2/m", "property": "magnetic ground state among collinear orders", "method": {"name": "r²SCAN+rVV10", "program": "dft", "known_error": "On compounds of Ce, Yb and the actinides in our tests, it told rightly whether a magnet has a net moment or is an antiferromagnet in 29 of 41, and gave moments to 30 of 43 that have no magnetic order."}, "notes": ["The moments are spins alone, and a site's is that within a sphere whose radius is about 0.4 of its atom's shortest bond.", "The values with spin–orbit coupling rest on a further run, with no atom moved and the spins started along c. All the others leave it out. A small change in an actinide's spin doesn't show that the coupling matters little.", "A partly filled 5f shell has several states in r²SCAN, and a calculation can end in one that is up to 0.1 eV per atom above the lowest, with another gap and another ranking of the magnetic orders.", "The moments on plutonium are the spins alone, without the orbital moment, which opposes the spin and is usually as large or larger. The real moments on plutonium, and their order, may be quite different, or they may vanish. With five 5f electrons plutonium's real moment is about 1 μB at most, and with six it is zero, so a larger spin here doesn't mean a larger real moment.", "r²SCAN puts the filled 5f levels of plutonium too high and the empty ones too low, so the real gap may be much wider than r²SCAN's, as it was by 1.5 to 2 eV in our tests of three dioxides.", "With spin–orbit coupling a gap in r²SCAN+rVV10 is usually too narrow, so it needn't be nearer the real one than the gap without."], "caution": "Some of these results are doubtful; see the notes after them.", "values": {"magnetic_order": "ferromagnetic", "kind_of_order_is_decided_in_this_method": false, "net_moment_μB_per_formula_unit": 5.0, "magnetisation_T": 0.14, "site_moments_μB": {"Pu": 4.79}, "with_spin_orbit": {"sizes_of_spin_moments_μB": {"Pu": 4.64}, "net_spin_moment_μB_per_formula_unit": 4.86}, "without_it_on_the_same_k_points": {"sizes_of_spin_moments_μB": {"Pu": 4.79}, "net_spin_moment_μB_per_formula_unit": 5.0}, "list_of_orders": [{"order": "parallel spins", "energy_meV_per_magnetic_atom": 0}, {"order": "spins opposed in all of the Pu–Pu pairs at 6.62 Å, all at 6.96 Å and all at 8.93 Å", "energy_meV_per_magnetic_atom": 0.0}, {"order": "spins opposed in all of the Pu–Pu pairs at 6.62 Å, none at 6.96 Å and all at 8.93 Å", "energy_meV_per_magnetic_atom": 0.1}, {"order": "spins opposed in all of the Pu–Pu pairs at 6.62 Å, all at 6.96 Å and none at 8.93 Å", "energy_meV_per_magnetic_atom": 0.1}]}, "structure": {"cell": {"a": 6.618, "b": 8.932, "c": 6.961, "beta": 90.26}, "sites": [["K", "1a", 0, 0, 0], ["Ca", "2l", 0.5, 0.2434, 0.5], ["Pu", "1b", 0, 0.5, 0], ["Br", "2m", 0.2624, 0, 0.6325], ["Br", "2n", 0.2558, 0.5, 0.6574], ["Br", "4o", 0.2551, 0.2723, 0.1573]], "relaxed_in": "r²SCAN+rVV10", "starting_structure": "a calculated one from the Alexandria database"}, "ground_state": {"method": "r²SCAN+rVV10", "program": "dft", "energy_above_hull_meV_per_atom": 60}, "notes_on_the_results": {"notes": ["By their coarse meshes of k-points, the list's energies can be several meV off.", "The lowest orders that were compared lie within 1 meV per magnetic atom of each other, so in this method the crystal would order only below about 10 K, if at all, unless other pairs of spins couple more strongly.", "The magnetic order is undecided, since the lowest states are too close to rank with confidence. One of them has opposed spins and no net moment, and the values are for another.", "This is the lowest state found from eight collinear starts. The list's distances and energies, per Pu, are from rougher runs with fewer k-points, on the structure relaxed from parallel spins. With the full k-points, and relaxed only where that promised a gain, the best other state lies within 0.1 meV per Pu of it. The list leaves out further states, from +0.2 up."]}}